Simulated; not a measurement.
{"formula": "TiPt5Be4", "space_group": "P4/mmm", "property": "Bader charges", "method": {"name": "r²SCAN, with Bader's analysis of the density", "program": "our DFT code", "known_error": "In our tests on over 100 crystals, our DFT code's and VASP's mean charges of an element differed by 0.01 e in the median, and by about 0.3 e at most, in perchlorates, where our DFT code's match a calculation with all the electrons."}, "notes": ["Sites are numbered by element in the order of the structure's list, and are given only where an element's atoms differ by 0.05 e or more.", "A Bader charge is not an oxidation state: in a salt it's usually smaller, and in an alloy it also counts how the atoms share the space.", "Our own script averages the atoms' charges, and gives any maximum of the density on a bond between two like atoms of a non-metal or metalloid to those atoms.", "Electrons between the atoms, as in an electride, count as an atom's unless the density has a maximum there.", "The values leave out spin–orbit coupling.", "The remaining notes are on the crystal's structure and ground state.", "r²SCAN can give a metal moments that are too large, or that the real one lacks, and can choose the wrong order."], "caution": "The crystal's structure or ground state is in some doubt; see the notes after the results.", "values": {"mean_charges_e": {"Ti": 1.42, "Pt": -1.59, "Be": 1.63}, "charges_of_unlike_sites_e": {"Pt1": -1.61, "Pt2": -1.55, "Pt3": -1.62}, "mean_basin_volumes_Å3": {"Ti": 9.8, "Pt": 20.7, "Be": 1.9}}, "structure": {"cell": {"a": 2.805, "c": 15.383}, "sites": [["Ti", "1a", 0, 0, 0], ["Pt", "1d", 0.5, 0.5, 0.5], ["Pt", "2h", 0.5, 0.5, 0.1273], ["Pt", "2h", 0.5, 0.5, 0.3149], ["Be", "2g", 0, 0, 0.2185], ["Be", "2g", 0, 0, 0.4065]], "relaxed_in": "r²SCAN", "starting_structure": "a calculated one from the Alexandria database"}, "ground_state": {"method": "r²SCAN", "program": "our DFT code", "energy_above_hull_meV_per_atom": 0, "magnetic_order": "antiferromagnetic"}, "notes_on_the_results": {"notes": ["The remaining notes are on the crystal's structure and ground state.", "In its magnetic order, a distortion shifts atoms by up to 0.02 Å, which is averaged out in the structure that is given."]}, "run_times": {"this_property": ["Our DFT code, r²SCAN single point with Bader charges (40 atoms, 256 k-points, spin-polarised): 2.6 min on 16 vCPUs (Intel Xeon)."]}}